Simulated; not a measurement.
{"formula": "BaMg2Bi2", "space_group": "P-3m1", "property": "self-trapping of a carrier as a small polaron", "of": {"carrier": "electron"}, "method": {"name": "r²SCAN+rVV10 supercell at one k-point, searched from several distortions in PBEsol, with the carrier's self-interaction avoided by taking its energy from an orbital of the distorted, neutral cell and its forces from a run with a twentieth of it", "program": "VASP 6.6.1, with our DFT code for the permittivities", "known_error": "In 34 cases in oxides and halides, of which only three were free holes, it agreed with measurement on whether a carrier traps itself."}, "notes": ["A starting distortion around a single atom was calculated for Ba and Mg, and for no other element.", "The values leave out spin–orbit coupling.", "The remaining notes are on the crystal's structure and ground state.", "The ground state's two gaps alone don't show whether spin–orbit coupling has inverted the bands.", "Without spin–orbit coupling, the gap in r²SCAN+rVV10 of a compound of Pb, Bi or Po can be far wider than the real one, as it is in PbTe and Bi₂Te₃.", "With spin–orbit coupling a gap in r²SCAN+rVV10 is usually too narrow, unless the bands are inverted, so it needn't be nearer the real one than the gap without."], "values": {"trapping_energy_eV": 0.0}, "structure": {"cell": {"a": 4.864, "c": 8.247}, "sites": [["Ba", "1a", 0, 0, 0], ["Mg", "2d", "1/3", "2/3", 0.3778], ["Bi", "2d", "1/3", "2/3", 0.7357]], "relaxed_in": "r²SCAN+rVV10", "starting_structure": "a measured one from the Crystallography Open Database"}, "ground_state": {"method": "r²SCAN+rVV10", "program": "our DFT code", "energy_above_hull_meV_per_atom": 0, "magnetic_order": "none"}, "notes_on_the_results": {"notes": ["The supercell has 50 atoms, and its images lie 11.8 Å apart. In that cell, at one mean-value k-point, away from Γ, VASP relaxed two starting distortions with PBEsol, in which none bound the electron, and then the likeliest of them with r²SCAN+rVV10. In r²SCAN+rVV10, at that k-point, the undistorted cell's lowest empty orbital is 49% on Ba, 39% on Bi and 12% on Mg, counting only what lies within spheres about the atoms, which would miss much of it if it is s-like.", "No self-trapped electron was found. From the likeliest starting structure it spread too far to count as localised in both functionals, even when the forces that it exerts on the atoms were artificially increased. So the trapping energy is given as 0. A large polaron, wider than the cell, isn't ruled out."]}, "run_times": {"this_property": ["Our DFT code, r²SCAN single point, 2 runs (5 atoms): 4 s (75 k-points) and 6 s (288 k-points) on 4 vCPUs (AMD EPYC).", "Our DFT code, r²SCAN single point with band energies, 3 runs (5 atoms, 75 k-points): from 5 s (bands at 12 k-points) to 8 s (bands at 68 k-points) on 4 vCPUs (AMD EPYC), summing to 19 s.", "Our DFT code, r²SCAN DFPT Γ-point phonons, permittivity and Born charges with their ground state (5 atoms, 196 k-points, 847-point k-mesh for the density and further k-points of its own for the field's response): 57 s on 16 vCPUs (AMD EPYC)."]}}